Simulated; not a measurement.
{"formula": "Sc2S3", "space_group": "P-1", "property": "point defect", "of": {"defect": "interstitial H"}, "method": {"name": "r²SCAN supercell at one k-point, searched from several starting structures in PBEsol, corrected for its size, and set against HSE06's band edges", "program": "VASP 6.6.1, with our DFT code for the band edges and the permittivity, and pydefect 0.10.1 for the correction", "known_error": "Hydrogen's levels were 0.07 eV from measured ones on average in eight semiconductors; formation energies were 0.5 eV off for Schottky and Frenkel pairs, nearly all in halides, and a like calculation of neutral oxygen vacancies was 0.8 eV off."}, "notes": ["Charges from +1 to −1 were calculated, in a supercell of 60 atoms whose images lie 11.1 Å apart. There, at one mean-value k-point, away from Γ, VASP relaxed twelve defect structures with PBEsol, and then, with r²SCAN, the best at each charge that the defect held. A relaxation stops, often at its first step in the second functional, once it is predicted to gain under 4 meV more in the first or 8 meV in the second, and that gain is counted. One that runs out of steps may have up to 50 meV left. The size correction (after Kumagai and Oba) uses a static permittivity of 19 to 20 by axis.", "Only its likeliest places were calculated, so a lower one may have been missed. Only the nearest neighbours are listed, so longer bonds may be left out.", "The remaining notes are on the crystal's structure and ground state.", "The gap in r²SCAN is typically 20 to 30% too narrow, by our tests."], "caution": "The crystal's structure or ground state is in some doubt; see the notes after the results.", "values": {"host_band_gap_eV": 2.23, "stable_charges": [1, -1], "transition_levels": [{"charges": "+1/-1", "above_valence_band_eV": 1.83, "below_conduction_band_eV": 0.4}], "formation_energy_with_fermi_level_at_valence_band_top_eV": {"+1": -0.05, "-1": 3.61}, "formation_energy_with_fermi_level_in_mid_gap_eV": 1.06, "growth_for_these_energies": {"favours_the_defect": "most", "chemical_potentials_from_elements_at_0_K_eV": {"H": -0.71}, "in_equilibrium_with": ["H₂ gas at 1000 K and 1 bar"]}}, "structure": {"cell": {"a": 6.41, "b": 6.409, "c": 12.266, "alpha": 79.98, "beta": 85.02, "gamma": 60.04}, "sites": [["Sc", "1a", 0, 0, 0], ["Sc", "1g", 0, 0.5, 0.5], ["Sc", "2i", 0.3324, 0.3327, 0], ["Sc", "2i", 0.3329, 0.8409, 0.4778], ["Sc", "2i", 0.3349, 0.7474, 0.7531], ["S", "2i", 0.0086, 0.7069, 0.8806], ["S", "2i", 0.0258, 0.1134, 0.6186], ["S", "2i", 0.3214, 0.4858, 0.6185], ["S", "2i", 0.3335, 0.0309, 0.8806], ["S", "2i", 0.343, 0.6171, 0.1213], ["S", "2i", 0.3467, 0.218, 0.3815]], "relaxed_in": "r²SCAN", "starting_structure": "a guess, made by putting other elements into another crystal's structure, and relaxing or resizing it with learned potentials"}, "ground_state": {"method": "r²SCAN", "program": "our DFT code", "energy_above_hull_meV_per_atom": 12, "magnetic_order": "none"}, "notes_on_the_results": {"notes": ["Aligned by the mean electrostatic potential, HSE06's valence-band top lies 0.30 eV below r²SCAN's, and its conduction-band bottom 0.32 eV above r²SCAN's, whose gap is 1.61 eV with the supercell's settings. Unless it is said below, a deep level stays put while those edges move, so its depth changes by that edge's shift.", "The level (+1/−1) takes more than one electron at once (negative U), and there the charge 0 lies 0.36 eV higher by a hydrogen-like estimate.", "At a charge of +1, it has 1 S at 1.34 Å. At a charge of −1, it has 3 Sc at 1.99 to 2.02 Å and 1 S at 2.34 Å.", "H₂ is taken as no richer than at 1000 K and 1 bar, and all else is at 0 K. Steam and hydrogen's other gaseous compounds are counted only as solids at 0 K, so in a crystal that hydrogen reduces easily the true formation energy is higher. With the Fermi level less than 0.05 eV above the valence-band top its energy is below zero, so it would form until it had pushed the Fermi level back.", "The remaining notes are on the crystal's structure and ground state.", "The crystal lies 12 meV per atom above another structure of this formula, one from the Materials Project in space group Fddd."]}, "run_times": {"this_property": ["Our DFT code, r²SCAN single point (20 atoms, 24 k-points): 12 s on 4 vCPUs (AMD EPYC).", "Our DFT code, HSE06 single point with band energies (20 atoms, 30 k-points, bands at 5 k-points): 3.9 min on 32 vCPUs (AMD EPYC).", "Our DFT code, r²SCAN single point with band energies (20 atoms, 60 k-points, bands at 4 k-points): 14 s on 16 vCPUs (AMD EPYC).", "Our DFT code, r²SCAN DFPT Γ-point phonons, permittivity and Born charges with their ground state (20 atoms, 40 k-points, further k-points of its own for the field's response): 1.8 min on 16 vCPUs (AMD EPYC).", "pydefect, finite-size charge corrections, 12 runs: 2 to 3 s each on 4 vCPUs (AMD EPYC), summing to 32 s.", "Its runs, timed or not, include those on the perfect crystal, and any on an element, but not those behind its hull of competing phases."]}}